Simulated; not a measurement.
{"title": "On chlorinated monoclinic HfO₂(-111), with 9.2 Cl per nm², one Hf atom takes 3 CF₃COO in exchange for the surface's halide", "sort": "ligand exchange", "process": "A model of a step in thermal atomic layer etching. Materials and reagents are varied systematically, so this pair needn't be a known or workable etch.", "surface": "chlorinated monoclinic HfO₂(-111), with 9.2 Cl per nm². The reacting atom is one of the top Hf atoms, chosen for its bonds to Cl. As prepared it has 4 O and 3 Cl as neighbours, of which no Cl is terminal. But the starting surface here is a rebuilt form that a search found, 0.76 eV below the prepared one in r²SCAN+rVV10, in which the Hf atom has already come out onto the surface, 3.2 Å from its site, and has 5 Cl and 1 O as neighbours. Some O and Cl have also changed sites.", "notation": "Each energy is that of its equation's right side less the left, so it's negative where energy is released. What isn't in square brackets is a gas.", "series": [{"series": "On chlorinated monoclinic HfO₂(-111), with 9.2 Cl per nm², one Hf atom takes 3 of an anionic ligand in exchange for the surface's halide", "what_changes": "the ligand", "here": "CF₃COO"}, {"series": "On chlorinated monoclinic HfO₂(-111), with 9.2 Cl per nm², one Hf atom takes one CF₃COO after another", "what_changes": "their number", "here": 3}], "method": {"slab": "The slab was cut from the bulk crystal, with 3 trilayers, of which the lowest is held. Some of the top layer's O were each exchanged for two Cl, at places that were sought with the learned potential PET-MAD and ranked in r²SCAN+rVV10. Its back has the same ending, which is held too. For this record DFT relaxed all but the 42 held atoms of the slab's 120 (Hf₃₆O₆₀Cl₂₄), in a periodic cell of 11.87 by 12.09 Å at 114° (1.31 nm²) that is 30 Å high.", "dft": "Plane-wave PAW DFT in our DFT code, with a cutoff of 570 eV (around which the plane waves fade out), the Γ point alone, Gaussian smearing of 0.02 eV and a dipole correction. Each gas is one molecule in a box, at the same cutoff. Structures were converged on r²SCAN+rVV10's own forces, to 0.03 eV/Å unless a doubt says otherwise, by our optimiser, in which a learned potential only chooses the next point. Each energy is then a single point with a search for lower electronic states, magnetic ones included. The values in HSE06-D3(BJ), rev-vdW-DF2, RPBE and ωB97M-V are such single points on r²SCAN+rVV10's structures, and not those methods' own minima or saddles. RPBE has no dispersion term, so can put a state that dispersion binds, as it does a large adsorbed molecule, far too high.", "search": "Each changed surface was searched with the potential PET-MAD-S 1.6, learned from r²SCAN without spin, with D3(BJ) added, in 288 to 528 relaxations from random starts, short hot dynamics, ligands placed anew and hops of anions. Only forms in which every ligand is whole and bonded to the reacting atom, and no other metal atom has moved by over 1.6 Å, were counted. Those counts include a deeper search, from new starts and with more moves of anions, for the starting surface, the surface with 2 CF₃COO on its Hf atom and 2 Cl fewer, the surface with 3 CF₃COO on its Hf atom and 3 Cl fewer and the surface without its Hf atom and 4 Cl. The prepared surface stays the start unless DFT puts another form over 0.1 eV lower. The vacancy was also searched without the limit on moves, which gained 0.1 eV at most. More starts were then made from these states' forms and their relatives' (with other ligands, or more or fewer, on this slab or a like one), and most were first relaxed and ranked with a second learned potential. Such a start led DFT to the given form of [the starting surface], [the surface with 2 CF₃COO on its Hf atom and 2 Cl fewer] and [the surface with 3 CF₃COO on its Hf atom and 3 Cl fewer]. This record's counts and times leave out that ranking, and the starts that weren't kept. Molecules' shapes and spins were searched with the learned potential OrbMol-v2. DFT relaxed the lowest one or few of each, and its own lowest is given. A lower form may exist."}, "known_errors": ["This sort missed our check against the temperatures at which chlorosilanes and TiCl₄ begin to etch fluoride powders, which tests only an order. Over 17 cases, the energy of an atom's whole removal from one flat face in r²SCAN+rVV10 put 28 of 38 like pairs (74%) in the measured order, where the mark was 75% and chance gives 50%. Those cases rest on seven slabs, and no other ligand or sort of surface was tested.", "A search with twice the effort and another seed led DFT to a form of one of the changed surfaces over 0.1 eV lower in 11 of 46 repeated cases (by up to 1.33 eV). Those repeats were made without any deeper search. On halides, slabs with 1.5 to 2.1 times the atoms changed 12 cases' energies by 0.076 eV on average (2.1% of their mean size), and by at most 0.22. VASP, on the same structures and where it found the same total moments, changed 26 cases' energies by 0.035 eV on average (1.3% of their mean size), and by at most 0.18. A finer k-mesh changed 24 cases' energies by 0.007 eV on average (0.2% of their mean size), and by at most 0.08.", "With two or more ligands on the atom, one search alone can miss a far lower form. ", "Molecules and crystals passed our check of the changes between like cases, against measured or tabulated enthalpies, which include the vibrations that these energies lack. r²SCAN+rVV10's mean errors, with their shares of the enthalpies' mean size, were 0.17 eV (5%) for 19 sublimations of halides, 0.10 eV (9%) for 13 gaseous dimers and adducts, 0.31 eV (33%) for 9 gas reactions that each exchange two to four F for Cl (half of it from InF₃ alone) and 0.33 eV (35%) for 4 reactions that form gaseous acetylacetonates. In the first two groups its values mostly lie above the enthalpies. On r²SCAN+rVV10's structures the four shares were 4, 8, 50 and 52% in HSE06-D3(BJ); 11, 10, 39 and 46% in rev-vdW-DF2; 43, 42, 41 and 53% in RPBE; 4, 5, 35 and 24% in ωB97M-V.", "Energies are electronic ones, extrapolated to no smearing, with no zero-point, thermal or entropy terms and no spin–orbit coupling. They hold for this slab and coverage, and the slab's size wasn't varied for this case.", "These are differences between minima. No barrier was calculated, nor any decomposition of the ligands, and each gas is the one written molecule, though some would condense or form larger ones."], "doubts": ["Its Cl are crowded, as close as about 3 Å, so taking one off also releases strain.", "Some of these results are doubtful; see the notes after them."], "values": [{"quantity": "energy to take up the last ligand from its acid", "definition": "[the surface with 2 CF₃COO on its Hf atom and 2 Cl fewer] + CF₃COOH → [the surface with 3 CF₃COO on its Hf atom and 3 Cl fewer] + HCl", "eV": {"r²SCAN+rVV10": -0.24, "HSE06-D3(BJ)": -0.22, "rev-vdW-DF2": -0.22, "RPBE": -0.08, "ωB97M-V": -0.23}, "agreement": "The 4 methods with dispersion agree on the sign, and span 0.02 eV, or 8% of r²SCAN+rVV10's value. RPBE, without dispersion, has the same sign as r²SCAN+rVV10."}, {"quantity": "energy for the atom to leave with its ligands", "definition": "[the surface with 3 CF₃COO on its Hf atom and 3 Cl fewer] → [the surface without its Hf atom and 4 Cl] + HfCl(CF₃COO)₃", "eV": {"r²SCAN+rVV10": 3.48, "HSE06-D3(BJ)": 3.46, "rev-vdW-DF2": 2.83, "ωB97M-V": 3.73}}, {"quantity": "energy for the atom to leave as its plain halide", "definition": "[the starting surface] → [the surface without its Hf atom and 4 Cl] + HfCl₄", "eV": {"r²SCAN+rVV10": 2.27, "HSE06-D3(BJ)": 2.53, "rev-vdW-DF2": 1.85, "RPBE": 0.02, "ωB97M-V": 2.51}, "agreement": "The 4 methods with dispersion agree on the sign, and span 0.68 eV, or 30% of r²SCAN+rVV10's value."}, {"quantity": "energy of the whole removal from this site", "definition": "[the starting surface] + 3 CF₃COOH → [the surface without its Hf atom and 4 Cl] + HfCl(CF₃COO)₃ + 3 HCl", "eV": {"r²SCAN+rVV10": 2.2, "HSE06-D3(BJ)": 2.74, "rev-vdW-DF2": 1.93, "ωB97M-V": 2.37}}], "notes": ["With 2 CF₃COO, 1 of the surface's own O has changed site. That state's energy includes this, on which the methods can differ much.", "With 2 CF₃COO, the Hf atom has moved 4.0 Å from its place in the rebuilt surface.", "With 3 CF₃COO, 1 of the surface's own O has changed site. That state's energy includes this, on which the methods can differ much.", "With 3 CF₃COO, the Hf atom has moved 4.2 Å from its place in the rebuilt surface.", "Around the vacancy, 1 of the surface's own O has changed site. That state's energy includes this, on which the methods can differ much."], "states": {"about": "All of these are r²SCAN+rVV10's, unless a key names another method. An atom's number is its place in the cell, and a bonded neighbour is any atom within about 1.3 times the sum of the covalent radii. A slab's gap and edges are those of the whole thin slab at its k-points, surface states and underside included, so they aren't the material's own. Where a molecule has no bound empty level, its LUMO is a state of its box. The dipole is the whole cell's, and is positive where its positive end is on top. Numbers differ from state to state. Positions are those of the reacting atom, its ligands and their bonded neighbours, or of the atoms around a vacancy, with the vacuum along +z.", "each": [{"state": "the starting surface", "formula": "Hf₃₆O₆₀Cl₂₄", "other_starts_relaxed_by_dft_lie_higher_by_eV": [0.72, 0.72, 0.75, 0.76], "bonded_neighbours_Å": {"Hf107": "O104 2.06, Cl109 2.29, Cl110 2.34, Cl120 2.50, Cl114 2.52, Cl116 2.86"}, "bonds_that_tie_it_to_the_surface_Å": {"Hf107": [2.06, 2.5, 2.52, 2.86]}, "bader_charges_e": {"Hf107": 2.5}, "gap_eV": {"r²SCAN+rVV10": 3.55, "HSE06-D3(BJ)": 4.51}, "band_edges_from_the_vacuum_eV": {"r²SCAN+rVV10": {"highest_filled": -7.9, "lowest_empty": -4.36}, "HSE06-D3(BJ)": {"highest_filled": -8.5, "lowest_empty": -4.0}}, "dipole_e_Å": -0.1, "positions_Å": "O104 6.71 9.08 15.71; Hf107 6.29 8.54 17.65; Cl109 7.94 8.76 19.23; Cl110 4.61 7.65 19.00; Cl114 7.03 6.25 16.92; Cl116 3.93 8.69 16.04; Cl120 5.54 10.93 17.63"}, {"state": "the surface with 2 CF₃COO on its Hf atom and 2 Cl fewer", "formula": "Hf₃₆C₄O₆₄Cl₂₂F₆", "other_starts_relaxed_by_dft_lie_higher_by_eV": [0.47, 0.56, 0.56, 1.2, 1.72, 1.75], "bonded_neighbours_Å": {"Hf107": "O97 2.06, O125 2.24, O132 2.40, Cl110 2.34, Cl115 2.35, Cl117 2.48"}, "bonds_that_tie_it_to_the_surface_Å": {"Hf107": [2.06, 2.48]}, "ligands'_bonds_to_metal_atoms_Å": ["CF₃COO: O119–Hf88 2.26, O119–Hf101 2.25, O125–Hf107 2.24", "CF₃COO: O126–Hf102 2.22, O132–Hf95 2.36, O132–Hf107 2.40"], "rise_from_its_starting_place_Å": 0.11, "bader_charges_e": {"Hf107": 2.58, "O119": -1.31, "O125": -1.26, "O126": -1.24, "O132": -1.28, "sum over the ligands": -1.58}, "gap_eV": {"r²SCAN+rVV10": 3.11, "HSE06-D3(BJ)": 4.12}, "dipole_e_Å": 0.14}, {"state": "the surface with 3 CF₃COO on its Hf atom and 3 Cl fewer", "formula": "Hf₃₆C₆O₆₆Cl₂₁F₉", "other_starts_relaxed_by_dft_lie_higher_by_eV": [0.18, 0.18, 0.35, 2.16, 2.17, 2.19, 2.42], "bonded_neighbours_Å": {"Hf107": "O97 2.03, O124 2.13, O132 2.16, O138 2.27, O131 2.31, Cl114 2.38, Cl116 2.59, C133 2.55"}, "bonds_that_tie_it_to_the_surface_Å": {"Hf107": [2.03, 2.59]}, "ligands'_bonds_to_metal_atoms_Å": ["CF₃COO: O118–Hf89 2.09, O124–Hf107 2.13", "CF₃COO: O125–Hf102 2.20, O131–Hf95 2.41, O131–Hf107 2.31", "CF₃COO: O132–Hf107 2.16, C133–Hf107 2.55, O138–Hf107 2.27"], "bader_charges_e": {"Hf107": 2.67, "O118": -1.3, "O124": -1.26, "O125": -1.24, "O131": -1.29, "O132": -1.23, "O138": -1.21, "sum over the ligands": -2.23}, "gap_eV": {"r²SCAN+rVV10": 3.63, "HSE06-D3(BJ)": 4.61}, "band_edges_from_the_vacuum_eV": {"r²SCAN+rVV10": {"highest_filled": -7.68, "lowest_empty": -4.06}, "HSE06-D3(BJ)": {"highest_filled": -8.3, "lowest_empty": -3.69}}, "dipole_e_Å": 0.12, "positions_Å": "Hf89 7.83 5.37 14.56; Hf95 1.97 5.71 14.67; O97 3.68 5.11 15.82; Hf102 -1.08 6.91 14.90; Hf107 3.67 5.28 17.84; Cl114 3.28 7.40 18.86; Cl116 5.11 3.16 17.43; O118 7.03 5.90 16.41; C119 6.77 6.11 17.61; C120 7.91 6.60 18.53; F121 8.51 5.54 19.07; F122 8.82 7.29 17.82; F123 7.45 7.38 19.50; O124 5.66 5.96 18.15; O125 -0.46 6.76 17.00; C126 0.47 6.21 17.58; C127 0.11 5.85 19.06; F128 -0.58 4.69 18.98; F129 -0.68 6.78 19.57; F130 1.13 5.67 19.89; O131 1.57 5.84 17.05; O132 2.39 3.71 18.57; C133 3.00 3.65 19.69; C134 2.53 2.61 20.71; F135 2.95 2.91 21.94; F136 1.20 2.52 20.71; F137 3.04 1.41 20.36; O138 3.96 4.41 19.92"}, {"state": "CF₃COOH", "formula": "C₂HO₂F₃", "bonded_neighbours_Å": {"H1": "O2 0.97"}, "bader_charges_e": {"H1": 0.61, "O8": -1.18}}, {"state": "HCl", "formula": "HCl", "bonded_neighbours_Å": {"H1": "Cl2 1.28"}, "bader_charges_e": {"H1": 0.29, "Cl2": -0.29}}, {"state": "the surface without its Hf atom and 4 Cl", "formula": "Hf₃₅O₆₀Cl₂₀", "other_starts_relaxed_by_dft_lie_higher_by_eV": [0.0, 0.34, 0.34, 0.5], "bonded_neighbours_Å": {"Cl115": "Hf94 2.48, Hf101 2.60", "O104": "Hf88 1.93, Hf101 1.98", "Hf101": "O104 1.98, O98 1.98, O77 2.00, O93 2.15, O87 2.29, Cl115 2.60", "Hf94": "O99 2.06, O85 2.11, O82 2.12, O93 2.16, O73 2.22, Cl115 2.48, Cl111 2.68", "Cl108": "Hf59 2.53, Hf89 2.55", "Cl109": "Hf95 2.54, Hf100 2.62", "Hf89": "O105 2.04, O80 2.05, O85 2.20, O83 2.25, O71 2.34, Cl114 2.38, Cl108 2.55", "Hf88": "O104 1.93, O84 2.08, O92 2.14, O79 2.20, O72 2.24, O87 2.26, Cl113 2.69"}, "gap_eV": {"r²SCAN+rVV10": 3.48, "HSE06-D3(BJ)": 4.45}, "dipole_e_Å": 0.34, "positions_Å": "Hf88 2.24 9.04 14.48; Hf89 7.80 5.41 14.71; Hf94 8.46 9.37 14.71; Hf101 5.12 10.62 14.81; O104 3.85 9.27 15.52; Cl108 5.81 6.82 13.96; Cl109 3.71 5.14 16.27; Cl115 6.57 9.03 16.29"}, {"state": "HfCl(CF₃COO)₃", "formula": "HfC₆O₆ClF₉", "bonded_neighbours_Å": {"Hf1": "O10 2.16, O9 2.16, O17 2.18, O23 2.22, O3 2.22, O16 2.22, Cl2 2.32, C18 2.53, C11 2.53, C4 2.53"}, "bader_charges_e": {"Hf1": 2.67, "Cl2": -0.6, "O3": -1.21, "O9": -1.21, "O10": -1.21, "O16": -1.21, "O17": -1.2, "O23": -1.22}, "homo_lumo_gap_eV": {"r²SCAN+rVV10": 5.32, "HSE06-D3(BJ)": 6.37}, "positions_Å": "Hf1 8.56 9.18 11.04; Cl2 6.88 8.67 12.56; O3 9.93 7.56 11.70; C4 10.58 8.41 12.36; C5 11.77 7.98 13.23; F6 12.73 8.91 13.19; F7 11.35 7.84 14.49; F8 12.27 6.82 12.81; O9 10.23 9.63 12.34; O10 8.53 11.34 11.03; C11 7.66 11.35 10.11; C12 7.11 12.70 9.63; F13 6.43 12.56 8.49; F14 6.28 13.19 10.56; F15 8.10 13.57 9.44; O16 7.23 10.27 9.63; O17 8.23 7.68 9.50; C18 9.20 8.13 8.83; C19 9.57 7.51 7.48; F20 9.36 8.41 6.51; F21 10.87 7.19 7.48; F22 8.85 6.42 7.23; O23 9.86 9.12 9.25"}, {"state": "HfCl₄", "formula": "HfCl₄", "bonded_neighbours_Å": {"Hf1": "Cl5 2.30, Cl4 2.30, Cl2 2.30, Cl3 2.30"}, "bader_charges_e": {"Hf1": 2.39, "Cl5": -0.6}}]}, "notes_on_the_results": {"doubts": ["In the surface with 3 CF₃COO on its Hf atom and 3 Cl fewer the ligands come within 2.8 Å of their periodic images, so its energy is that of a crowded layer."]}, "run_times": ["r²SCAN+rVV10 relaxation in our DFT code, with the learned potential PET-MAD choosing the steps, 32 runs (115 to 138 atoms): 49 to 420 s each on 16 vCPUs (AMD EPYC, AMD EPYC 9755, Intel Xeon).", "r²SCAN+rVV10 single point in our DFT code, with a search for lower electronic states, 32 runs (115 to 138 atoms): 109 to 608 s each on 16 vCPUs (AMD EPYC, AMD EPYC 9755, Intel Xeon, Intel Xeon 6975P-C).", "search for low forms with the learned potential PET-MAD and D3(BJ), 8 runs (115 to 138 atoms): 1,620 to 4,367 s each on 16 vCPUs (AMD EPYC, Intel Xeon).", "search for low forms with the learned potential PET-MAD and D3(BJ), 3 runs (115 to 120 atoms): 1,703 to 2,134 s each on 32 vCPUs (AMD EPYC, Intel Xeon).", "rev-vdW-DF2 single point in our DFT code, with a search for lower electronic states, 5 runs (115 to 138 atoms): 59 to 190 s each on 16 vCPUs (AMD EPYC, AMD EPYC 9755).", "RPBE single point in our DFT code, with a search for lower electronic states, 5 runs (115 to 138 atoms): 42 to 178 s each on 16 vCPUs (AMD EPYC, AMD EPYC 9755).", "HSE06-D3(BJ) single point in our DFT code, with a search for lower electronic states, 3 runs (120 to 138 atoms): 22 to 33 s each on one H100.", "ωB97M-V single point in our DFT code, with a search for lower electronic states, 3 runs (120 to 138 atoms): 65 to 88 s each on one H100.", "search for a molecule's low forms with the learned potential OrbMol-v2, 4 runs (2 to 23 atoms): 9 to 53 s each on 8 vCPUs (AMD EPYC, Intel Xeon).", "r²SCAN+rVV10 relaxation of a molecule in our DFT code, with the learned potential OrbMol-v2 choosing the steps, 4 runs (2 to 23 atoms): 13 to 46 s each on 16 vCPUs (AMD EPYC).", "r²SCAN+rVV10 single point of a molecule in our DFT code, with a search for lower electronic states, 3 runs (2 to 8 atoms): 37 to 41 s each on 8 vCPUs (AMD EPYC).", "rev-vdW-DF2 single point of a molecule in our DFT code, with a search for lower electronic states, 3 runs (2 to 8 atoms): 21 to 27 s each on 8 vCPUs (AMD EPYC).", "RPBE single point of a molecule in our DFT code, with a search for lower electronic states, 3 runs (2 to 8 atoms): 9 to 14 s each on 8 vCPUs (AMD EPYC).", "HSE06-D3(BJ) single point of a molecule in our DFT code, with a search for lower electronic states (8 atoms): 15 s on one H200.", "ωB97M-V single point of a molecule in our DFT code, with a search for lower electronic states, 2 runs (5 to 8 atoms): 16 to 19 s each on one H200.", "HSE06-D3(BJ) single point of a molecule in our DFT code, with a search for lower electronic states (2 atoms): 17 s on 8 vCPUs (AMD EPYC).", "ωB97M-V single point of a molecule in our DFT code, with a search for lower electronic states (2 atoms): 60 s on 8 vCPUs (AMD EPYC).", "HSE06-D3(BJ) single point in our DFT code, with a search for lower electronic states (115 atoms): 23 s on one H200.", "ωB97M-V single point in our DFT code, with a search for lower electronic states (115 atoms): 60 s on one H200.", "r²SCAN+rVV10 single point of a molecule in our DFT code, with a search for lower electronic states (23 atoms): 205 s on 16 vCPUs (Intel Xeon).", "rev-vdW-DF2 single point of a molecule in our DFT code, with a search for lower electronic states (23 atoms): 86 s on 16 vCPUs (AMD EPYC 9755).", "RPBE single point of a molecule in our DFT code, with a search for lower electronic states (23 atoms): 42 s on 16 vCPUs (AMD EPYC).", "HSE06-D3(BJ) single point of a molecule in our DFT code, with a search for lower electronic states (23 atoms): 126 s on 16 vCPUs (AMD EPYC).", "ωB97M-V single point of a molecule in our DFT code, with a search for lower electronic states (23 atoms): 811 s on 16 vCPUs (Intel Xeon).", "HSE06-D3(BJ) single point of a molecule in our DFT code, with a search for lower electronic states (5 atoms): 12 s on one H100.", "HSE06-D3(BJ) single point in our DFT code, with a search for lower electronic states (115 atoms): 547 s on 16 vCPUs (AMD EPYC).", "ωB97M-V single point in our DFT code, with a search for lower electronic states (115 atoms): 2,744 s on 16 vCPUs (AMD EPYC)."]}